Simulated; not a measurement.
{"subject": "A step of wet etching: the Si–N bond of Si(NH₂)(OH)₂–NHSiH₃, attacked in water by H₂PO₄⁻, with 3 further water molecules", "context": "The cluster is a free molecule that stands for one site of silicon nitride, with no lattice to hold it. The etchant is met in hot phosphoric acid. Clusters and etchants are crossed systematically, so this needn't be a workable etch, and one step's rate isn't a film's etch rate.", "cluster_smiles": "N[Si:1](O)(O)[NH:2][SiH3]", "etchant_smiles": "[O-:3]P(O)(O)=O", "numbered_atoms": "1 is the centre, 2 leaves it, and 3 or an atom like it attacks. Protons on N, O, S and halogens are free to move, so the names are of the starting forms.", "total_charge": -1, "method": {"search": "A learned potential (OrbMol-v2), with a correction for the solvent that we fitted to DFT, searched at random for the complexes, intermediates and saddles, with protons passing directly or by way of the other molecules. It kept only paths on which the named etchant breaks the named bond, though a water may bind the centre too, and which leave the cluster's other bonds whole. So an attack by another of the molecules, on another bond or on a capping group may be faster. Most of that search ran on a quicker network that we taught to copy the potential, which then refined the lowest. All structures are closed shells, so no path by way of radicals, or of the solid's own electrons and holes, was searched.", "structures_and_vibrations": "B3LYP-D4 in PySCF, in a C-PCM continuum of water with SMD's radii (but at least 2 Å for metals), then converged the lowest candidates, followed each saddle downhill to both its ends by relaxations in short steps, and gave the vibrations, by differences of its forces. Its basis is def2-SVP on H to F, and def2-TZVP on heavier atoms without the main groups' f functions, with diffuse functions on N, chalcogens and halogens. Every structure, vibration and energy here is from DFT or beyond. ", "energies": "Final energies are single points by PySCF, in the def2-TZVPD basis with density fitting, in SMD's continuum of water at 25 °C, with SMD18's radii for Br and I and at least 2 Å for each metal. Elements past Kr have def2's scalar-relativistic core potentials, and there is no other relativity, no spin–orbit coupling and no counterpoise correction. The second continuum is C-PCM, with 1.2 times the van der Waals radii (1.32 Å for H, and at least 2.4 Å for metals) and no surface tensions. The values in a vacuum are on the same structures. There most ions with two or more negative charges don't bind their last electrons, which only the basis holds in. CCSD(T) is a composite estimate of its basis limit in a vacuum, with ωB97M-V's solvation energy added: Hartree–Fock in quadruple zeta, MP2's correlation extrapolated from triple and quadruple zeta (both by PySCF), and Psi4's DLPNO-CCSD(T) less its local MP2 in triple zeta, with its normal cut-offs, but for a tight one on pairs and looser ones on triples. The bases are jun-cc-pV(n+d)Z for H, B to F and Al to Cl, cc-pwCVnZ for the d block, and aug-cc-pwCVnZ less its highest diffuse shell for the heavier p block, with core potentials from Cu on. The d block's outer cores and the heavier p block's d shells are correlated, and other cores are frozen. On 14 small reactions of ours, the local approximation was 0.014 eV (0.6% of their mean size) from canonical CCSD(T) on average, and at most 0.04 eV (3%), and bound every complex a little too weakly.", "charges_and_bond_orders": "Charges, Wiberg's bond orders (both in intrinsic atomic orbitals) and frontier levels are ωB97M-V's in SMD. Atoms are numbered by their lines in that point's own structure, and angles are in degrees.", "free_energies": "A free energy adds to each method's energy the zero-point and thermal terms of a rigid rotor and harmonic oscillator, with Grimme's free-rotor entropy for soft modes, at 1 mol/L. Each state is the lowest arrangement that was found for it, with no symmetry number or entropy of conformers, so values are for one bond. Changes of conformer and of hydrogen bonds, the moves of protons away from an intermediate's centre or within the reactants' and products' complexes, and a metal's uptake of water are all taken to be fast.", "barriers_and_rates": "The barrier is the largest rise in free energy along the path, from the separate reactants, their complex, or any intermediate that is reached before that rise's top. B3LYP-D4, with estimated thermal terms, judges which minima off the path are so reached. But where such a minimum seemed deep enough to raise the barrier, and its way in lay within about 30 kJ/mol of that top, ωB97M-V at 25 °C settles it for all methods. Every method's barrier is along the path that is lowest by ωB97M-V, which needn't be its own lowest. Rates are Eyring's, with no tunnelling or recrossing. The continuum is that of pure water at 25 °C at every temperature, which is a rough stand-in for a hot or concentrated bath, and its own entropy is counted in the energy. Bringing molecules together costs a gas's entropy here, so a barrier from the separate reactants probably grows too fast with temperature, by roughly 15 kJ/mol in 100 K, and these rates give no reliable activation energy."}, "known_errors": "These calculations missed their check against measurements, in every method. On 31 measured rates of molecules in water, ωB97M-V's barriers are 13 kJ/mol (17%) off on average, which is over a hundredfold in rate. It orders 49 of 53 clearly different pairs of molecules' rates rightly, but its differences are about as far off as the measured ones are large. Against 19 etch rates of Si, Ge and their compounds, each taken as one site's barrier, it's 27 kJ/mol (30%) off, and orders only 16 of 21 clear pairs rightly, so it doesn't predict selectivities. Its 22 activation energies are 30 kJ/mol (51%) too low on average. No molecule tested an oxidation, fluoride's attack on Si, or any bond of Si or Ge but Si–O, and nothing tested HfO₂, ZrO₂, a low-k film or any III–V compound but AlN. For Si–N bonds, ωB97M-V's barriers are 38 kJ/mol (40%) too low on average against six etch rates of silicon nitride, and they wrongly make it faster than silica in dilute HF. In our own tests, three new searches in place of the one, with an earlier and less thorough way of following them up, moved 102 barriers by 4 kJ/mol (6%) on average, 13 of them by over 10, and by at most 26. Converging and vibrating the structures again in a triple-zeta basis on every atom moved 21 smaller cases' barriers by 1.2 kJ/mol (1.4%) on average, and by at most 4. The forces leave out the grid's response. Adding it, on a finer grid, moved 34 structures' free energies by 0.3 kJ/mol on average (0.4% of a typical barrier), and by at most 3.", "separate_reactants": {"about": "The zero of every level is the cluster alone at 1 mol/L, and the etchant together with its waters at 1 mol/L, each in the continuum.", "cluster": {"centre": "Si2", "centre's_charge": 1.86, "centre's_neighbours": [{"atoms": "Si2–N5", "group": "NH(Si), which leaves", "length_ang": 1.712, "bond_order": 0.77, "charge": -1.21, "hydrogen_bonds_accepted": 0}, {"atoms": "Si2–N1", "group": "NH₂", "length_ang": 1.702, "bond_order": 0.82, "charge": -1.06, "hydrogen_bonds_accepted": 0, "angle_from_the_leaving_atom": 106}, {"atoms": "Si2–O3", "group": "OH", "length_ang": 1.654, "bond_order": 0.73, "charge": -0.92, "hydrogen_bonds_accepted": 0, "angle_from_the_leaving_atom": 109}, {"atoms": "Si2–O4", "group": "OH", "length_ang": 1.652, "bond_order": 0.73, "charge": -0.92, "hydrogen_bonds_accepted": 0, "angle_from_the_leaving_atom": 116}], "highest_filled_eV": -9.801, "lowest_empty_eV": 0.714}, "etchant_with_its_waters": {"molecules": "H₂PO₄⁻ + 3 H₂O", "highest_filled_eV": -10.132}}, "mechanism": "associative: the centre takes a new group, and the bond breaks afterwards", "lowest_path_found": [{"point": "the reactants' complex", "molecules": "Si₂H₉N₂O₂⁺ + HPO₄²⁻ + 3 H₂O", "free_energy_at_25_C_kJ_per_mol": {"ωB97M-V": 4.3, "PBE0-D3(BJ)": -7.2, "r²SCAN-D4": -9.9, "LC-ωPBE-D3(BJ)": -1.0, "ωB97M-V in C-PCM": 6.1}, "energy_without_thermal_terms_by_ωB97M-V_kJ_per_mol": -61.7, "centre": "Si2", "centre's_charge": 1.87, "centre's_neighbours": [{"atoms": "Si2–N5", "group": "NH(Si), which leaves", "length_ang": 1.694, "bond_order": 0.82, "charge": -1.2, "hydrogen_bonds_accepted": 0}, {"atoms": "Si2–N1", "group": "NH₃", "length_ang": 1.832, "bond_order": 0.54, "charge": -0.82, "hydrogen_bonds_accepted": 0, "angle_from_the_leaving_atom": 110}, {"atoms": "Si2–O3", "group": "OH", "length_ang": 1.615, "bond_order": 0.82, "charge": -0.94, "hydrogen_bonds_accepted": 0, "angle_from_the_leaving_atom": 110}, {"atoms": "Si2–O4", "group": "OH", "length_ang": 1.618, "bond_order": 0.82, "charge": -0.93, "hydrogen_bonds_accepted": 0, "angle_from_the_leaving_atom": 110}]}, {"point": "saddle 1", "what": "Between the two ends of its descents, Si2–O11 forms.", "unstable_mode_per_cm": "100i", "that_mode_mostly_changes": ["Si2–O11"], "free_energy_at_25_C_kJ_per_mol": {"ωB97M-V": 22.3, "PBE0-D3(BJ)": 21.5, "r²SCAN-D4": 17.7, "LC-ωPBE-D3(BJ)": 20.0, "ωB97M-V in C-PCM": 24.3}, "energy_without_thermal_terms_by_ωB97M-V_kJ_per_mol": -52.6, "centre": "Si2", "centre's_charge": 1.85, "centre's_neighbours": [{"atoms": "Si2–N5", "group": "NH(Si), which leaves", "length_ang": 1.7, "bond_order": 0.82, "charge": -1.18, "hydrogen_bonds_accepted": 0}, {"atoms": "Si2–N1", "group": "NH₃", "length_ang": 1.844, "bond_order": 0.54, "charge": -0.8, "hydrogen_bonds_accepted": 0, "angle_from_the_leaving_atom": 116}, {"atoms": "Si2–O3", "group": "OH", "length_ang": 1.626, "bond_order": 0.81, "charge": -0.93, "hydrogen_bonds_accepted": 0, "angle_from_the_leaving_atom": 124}, {"atoms": "Si2–O4", "group": "OH", "length_ang": 1.669, "bond_order": 0.7, "charge": -0.93, "hydrogen_bonds_accepted": 0, "angle_from_the_leaving_atom": 100}, {"atoms": "Si2–O11", "group": "O(P)", "length_ang": 2.4, "bond_order": 0.17, "charge": -1.02, "hydrogen_bonds_accepted": 1, "angle_from_the_leaving_atom": 77}]}, {"point": "intermediate 1", "what": "an adduct", "molecules": "Si₂H₁₀PN₂O₆⁻ + 3 H₂O", "free_energy_at_25_C_kJ_per_mol": {"ωB97M-V": -29.8, "PBE0-D3(BJ)": -30.2, "r²SCAN-D4": -34.9, "LC-ωPBE-D3(BJ)": -34.3, "ωB97M-V in C-PCM": -28.7}, "energy_without_thermal_terms_by_ωB97M-V_kJ_per_mol": -108.0, "centre": "Si2", "centre's_charge": 1.8, "centre's_neighbours": [{"atoms": "Si2–N5", "group": "NH(Si), which leaves", "length_ang": 1.732, "bond_order": 0.75, "charge": -1.19, "hydrogen_bonds_accepted": 0}, {"atoms": "Si2–N1", "group": "NH₃", "length_ang": 2.002, "bond_order": 0.4, "charge": -0.76, "hydrogen_bonds_accepted": 0, "angle_from_the_leaving_atom": 89}, {"atoms": "Si2–O3", "group": "OH", "length_ang": 1.684, "bond_order": 0.68, "charge": -0.92, "hydrogen_bonds_accepted": 1, "angle_from_the_leaving_atom": 120}, {"atoms": "Si2–O4", "group": "OH", "length_ang": 1.666, "bond_order": 0.73, "charge": -0.94, "hydrogen_bonds_accepted": 0, "angle_from_the_leaving_atom": 122}, {"atoms": "Si2–O7", "group": "O(P)", "length_ang": 1.777, "bond_order": 0.52, "charge": -0.99, "hydrogen_bonds_accepted": 0, "angle_from_the_leaving_atom": 90}]}, {"point": "saddle 2", "what": "Between the two ends of its descents, H25 moves from O10 to N5.", "unstable_mode_per_cm": "950i", "that_mode_mostly_changes": ["N5–H25", "O10–H25"], "free_energy_at_25_C_kJ_per_mol": {"ωB97M-V": 5.3, "PBE0-D3(BJ)": -1.2, "r²SCAN-D4": -9.6, "LC-ωPBE-D3(BJ)": -2.3, "ωB97M-V in C-PCM": 13.6}, "energy_without_thermal_terms_by_ωB97M-V_kJ_per_mol": -66.0, "centre": "Si2", "centre's_charge": 1.82, "centre's_neighbours": [{"atoms": "Si2–N5", "group": "NH(Si), which leaves", "length_ang": 1.879, "bond_order": 0.55, "charge": -1.07, "hydrogen_bonds_accepted": 1}, {"atoms": "Si2–N1", "group": "NH₃", "length_ang": 1.976, "bond_order": 0.43, "charge": -0.76, "hydrogen_bonds_accepted": 0, "angle_from_the_leaving_atom": 179}, {"atoms": "Si2–O3", "group": "OH", "length_ang": 1.66, "bond_order": 0.72, "charge": -0.9, "hydrogen_bonds_accepted": 1, "angle_from_the_leaving_atom": 90}, {"atoms": "Si2–O4", "group": "OH", "length_ang": 1.671, "bond_order": 0.72, "charge": -0.91, "hydrogen_bonds_accepted": 0, "angle_from_the_leaving_atom": 95}, {"atoms": "Si2–O11", "group": "O(P)", "length_ang": 1.683, "bond_order": 0.64, "charge": -1.01, "hydrogen_bonds_accepted": 0, "angle_from_the_leaving_atom": 93}], "other_changing_bonds": [{"atoms": "N5–H25", "length_ang": 1.335, "bond_order": 0.38}, {"atoms": "O10–H25", "length_ang": 1.179, "bond_order": 0.46}]}, {"point": "intermediate 2", "what": "an adduct", "molecules": "Si₂H₁₀PN₂O₆⁻ + 3 H₂O", "free_energy_at_25_C_kJ_per_mol": {"ωB97M-V": -3.3, "PBE0-D3(BJ)": -8.6, "r²SCAN-D4": -14.0, "LC-ωPBE-D3(BJ)": -10.6, "ωB97M-V in C-PCM": 6.9}, "energy_without_thermal_terms_by_ωB97M-V_kJ_per_mol": -84.2, "centre": "Si2", "centre's_charge": 1.85, "centre's_neighbours": [{"atoms": "Si2–N5", "group": "NH₂(Si), which leaves", "length_ang": 1.979, "bond_order": 0.43, "charge": -0.95, "hydrogen_bonds_accepted": 0}, {"atoms": "Si2–N1", "group": "NH₃", "length_ang": 1.951, "bond_order": 0.46, "charge": -0.77, "hydrogen_bonds_accepted": 0, "angle_from_the_leaving_atom": 177}, {"atoms": "Si2–O3", "group": "OH", "length_ang": 1.648, "bond_order": 0.72, "charge": -0.95, "hydrogen_bonds_accepted": 0, "angle_from_the_leaving_atom": 92}, {"atoms": "Si2–O4", "group": "OH", "length_ang": 1.661, "bond_order": 0.74, "charge": -0.9, "hydrogen_bonds_accepted": 0, "angle_from_the_leaving_atom": 86}, {"atoms": "Si2–O11", "group": "O(P)", "length_ang": 1.656, "bond_order": 0.69, "charge": -1.01, "hydrogen_bonds_accepted": 0, "angle_from_the_leaving_atom": 91}]}, {"point": "saddle 3", "what": "Between the two ends of its descents, Si2–N5 breaks.", "unstable_mode_per_cm": "137i", "that_mode_mostly_changes": ["Si2–N5"], "free_energy_at_25_C_kJ_per_mol": {"ωB97M-V": 9.3, "PBE0-D3(BJ)": 5.8, "r²SCAN-D4": -2.2, "LC-ωPBE-D3(BJ)": 7.0, "ωB97M-V in C-PCM": 17.5}, "energy_without_thermal_terms_by_ωB97M-V_kJ_per_mol": -66.1, "centre": "Si2", "centre's_charge": 1.89, "centre's_neighbours": [{"atoms": "Si2–N5", "group": "NH₂(Si), which leaves", "length_ang": 2.567, "bond_order": 0.17, "charge": -1.0, "hydrogen_bonds_accepted": 0}, {"atoms": "Si2–N1", "group": "NH₃", "length_ang": 1.861, "bond_order": 0.51, "charge": -0.79, "hydrogen_bonds_accepted": 0, "angle_from_the_leaving_atom": 176}, {"atoms": "Si2–O3", "group": "OH", "length_ang": 1.615, "bond_order": 0.8, "charge": -0.93, "hydrogen_bonds_accepted": 0, "angle_from_the_leaving_atom": 85}, {"atoms": "Si2–O4", "group": "OH", "length_ang": 1.632, "bond_order": 0.78, "charge": -0.89, "hydrogen_bonds_accepted": 0, "angle_from_the_leaving_atom": 83}, {"atoms": "Si2–O11", "group": "O(P)", "length_ang": 1.622, "bond_order": 0.75, "charge": -1.0, "hydrogen_bonds_accepted": 0, "angle_from_the_leaving_atom": 81}]}, {"point": "the products' complex", "molecules": "SiH₅PNO₆⁻ + SiH₅N + 3 H₂O", "free_energy_at_25_C_kJ_per_mol": {"ωB97M-V": -24.2, "PBE0-D3(BJ)": -30.6, "r²SCAN-D4": -34.2, "LC-ωPBE-D3(BJ)": -25.0, "ωB97M-V in C-PCM": -29.0}, "energy_without_thermal_terms_by_ωB97M-V_kJ_per_mol": -87.3, "centre": "Si2", "centre's_charge": 1.89, "centre's_neighbours": [{"atoms": "Si2–N5", "group": "NH₂(Si), which leaves", "length_ang": 3.659, "bond_order": 0, "charge": -1.0, "hydrogen_bonds_accepted": 1}, {"atoms": "Si2–N1", "group": "NH₂", "length_ang": 1.719, "bond_order": 0.77, "charge": -1.03, "hydrogen_bonds_accepted": 1}, {"atoms": "Si2–O3", "group": "OH", "length_ang": 1.633, "bond_order": 0.77, "charge": -0.94, "hydrogen_bonds_accepted": 0}, {"atoms": "Si2–O4", "group": "OH", "length_ang": 1.624, "bond_order": 0.8, "charge": -0.94, "hydrogen_bonds_accepted": 0}, {"atoms": "Si2–O11", "group": "O(P)", "length_ang": 1.651, "bond_order": 0.67, "charge": -0.99, "hydrogen_bonds_accepted": 0}]}], "another_path": {"mechanism": "associative: the centre takes a new group, and the bond breaks afterwards", "points": ["the reactants' complex", {"point": "saddle 4", "what": "Between the two ends of its descents, Si2–O7 forms.", "unstable_mode_per_cm": "38i", "that_mode_mostly_changes": ["Si2–O7"], "free_energy_at_25_C_kJ_per_mol": {"ωB97M-V": 38.6, "PBE0-D3(BJ)": 34.7, "r²SCAN-D4": 29.6, "LC-ωPBE-D3(BJ)": 34.3, "ωB97M-V in C-PCM": 42.3}, "energy_without_thermal_terms_by_ωB97M-V_kJ_per_mol": -26.8, "centre": "Si2", "centre's_charge": 1.82, "centre's_neighbours": [{"atoms": "Si2–N5", "group": "NH(Si), which leaves", "length_ang": 1.713, "bond_order": 0.78, "charge": -1.2, "hydrogen_bonds_accepted": 0}, {"atoms": "Si2–N1", "group": "NH₃", "length_ang": 1.881, "bond_order": 0.5, "charge": -0.77, "hydrogen_bonds_accepted": 0, "angle_from_the_leaving_atom": 100}, {"atoms": "Si2–O3", "group": "O", "length_ang": 1.586, "bond_order": 0.94, "charge": -1.02, "hydrogen_bonds_accepted": 3, "angle_from_the_leaving_atom": 119}, {"atoms": "Si2–O4", "group": "OH", "length_ang": 1.651, "bond_order": 0.74, "charge": -0.93, "hydrogen_bonds_accepted": 0, "angle_from_the_leaving_atom": 116}, {"atoms": "Si2–O7", "group": "O(P)", "length_ang": 2.626, "bond_order": 0.1, "charge": -1.05, "hydrogen_bonds_accepted": 0, "angle_from_the_leaving_atom": 78}], "other_imaginary_modes_counted_as_real_per_cm": ["50i"]}, {"point": "intermediate 3", "what": "an adduct", "molecules": "Si₂H₁₀PN₂O₆⁻ + 3 H₂O", "free_energy_at_25_C_kJ_per_mol": {"ωB97M-V": 15.8, "PBE0-D3(BJ)": 9.9, "r²SCAN-D4": 3.0, "LC-ωPBE-D3(BJ)": 8.0, "ωB97M-V in C-PCM": 14.3}, "energy_without_thermal_terms_by_ωB97M-V_kJ_per_mol": -51.0, "centre": "Si2", "centre's_charge": 1.78, "centre's_neighbours": [{"atoms": "Si2–N5", "group": "NH(Si), which leaves", "length_ang": 1.737, "bond_order": 0.75, "charge": -1.19, "hydrogen_bonds_accepted": 0}, {"atoms": "Si2–N1", "group": "NH₃", "length_ang": 2.014, "bond_order": 0.39, "charge": -0.76, "hydrogen_bonds_accepted": 0, "angle_from_the_leaving_atom": 89}, {"atoms": "Si2–O3", "group": "O", "length_ang": 1.619, "bond_order": 0.83, "charge": -1.02, "hydrogen_bonds_accepted": 3, "angle_from_the_leaving_atom": 121}, {"atoms": "Si2–O4", "group": "OH", "length_ang": 1.686, "bond_order": 0.69, "charge": -0.93, "hydrogen_bonds_accepted": 0, "angle_from_the_leaving_atom": 121}, {"atoms": "Si2–O7", "group": "O(P)", "length_ang": 1.853, "bond_order": 0.44, "charge": -0.97, "hydrogen_bonds_accepted": 0, "angle_from_the_leaving_atom": 87}]}, {"point": "saddle 5", "what": "Between the two ends of its descents, H24 moves from O10 to O13 and H28 moves from O13 to O3.", "unstable_mode_per_cm": "988i", "that_mode_mostly_changes": ["O13–H24", "O10–H24", "O3–H28", "O13–H28"], "free_energy_at_25_C_kJ_per_mol": {"ωB97M-V": 15.2, "PBE0-D3(BJ)": 5.5, "r²SCAN-D4": -4.7, "LC-ωPBE-D3(BJ)": 4.4, "ωB97M-V in C-PCM": 15.6}, "energy_without_thermal_terms_by_ωB97M-V_kJ_per_mol": -40.0, "note": "By ωB97M-V, with the thermal terms, it lies under a neighbouring minimum, and so is no barrier from that side.", "centre": "Si2", "centre's_charge": 1.78, "centre's_neighbours": [{"atoms": "Si2–N5", "group": "NH(Si), which leaves", "length_ang": 1.735, "bond_order": 0.75, "charge": -1.18, "hydrogen_bonds_accepted": 0}, {"atoms": "Si2–N1", "group": "NH₃", "length_ang": 2.013, "bond_order": 0.39, "charge": -0.76, "hydrogen_bonds_accepted": 0, "angle_from_the_leaving_atom": 89}, {"atoms": "Si2–O3", "group": "O", "length_ang": 1.636, "bond_order": 0.78, "charge": -0.98, "hydrogen_bonds_accepted": 3, "angle_from_the_leaving_atom": 121}, {"atoms": "Si2–O4", "group": "OH", "length_ang": 1.685, "bond_order": 0.69, "charge": -0.92, "hydrogen_bonds_accepted": 0, "angle_from_the_leaving_atom": 122}, {"atoms": "Si2–O7", "group": "O(P)", "length_ang": 1.818, "bond_order": 0.48, "charge": -0.98, "hydrogen_bonds_accepted": 0, "angle_from_the_leaving_atom": 88}], "other_changing_bonds": [{"atoms": "O3–H28", "length_ang": 1.291, "bond_order": 0.35}, {"atoms": "O10–H24", "length_ang": 1.171, "bond_order": 0.46}, {"atoms": "O13–H24", "length_ang": 1.247, "bond_order": 0.39}, {"atoms": "O13–H28", "length_ang": 1.139, "bond_order": 0.5}], "other_imaginary_modes_counted_as_real_per_cm": ["46i"]}, "intermediate 1", "saddle 2", "intermediate 2", "saddle 3", "the products' complex"]}, "net_reaction": {"about": "That bond's reaction with the neutral reagent, between separate molecules in the continuum with no explicit water, each at 1 mol/L but for water, which is pure. The form of N[Si](O)(O)OP(=O)(O)O that is used has NH₃(Si) and O(P) in place of the named form's NH₂(Si) and OH(P), since none was found that is clearly lower by ωB97M-V. Against eight measured equilibria, ωB97M-V's net reactions are 28 kJ/mol (109%) too favourable for the four in which HF replaces a borate's OH, and 6 (47%) off on average for the rest.", "smiles": "N[Si](O)(O)N[SiH3] + O=P(O)(O)O >> N[SiH3] + N[Si](O)(O)OP(=O)(O)O", "free_energy_at_25_C_kJ_per_mol": {"ωB97M-V": -43.5, "PBE0-D3(BJ)": -45.2, "r²SCAN-D4": -50.0, "LC-ωPBE-D3(BJ)": -45.0, "CCSD(T)": -43.3, "ωB97M-V in C-PCM": -39.1}, "energy_without_thermal_terms_by_ωB97M-V_kJ_per_mol": -55.3}, "other_saddles_or_held_points": {"about": "These are the structures' own B3LYP-D4 energies, with no thermal terms, above the reactants' complex. None is on the paths above.", "list": [{"between": ["the products' complex", "an adduct"], "is_a_saddle": true, "energy_kJ_per_mol": 10.8, "changing_bonds_ang": ["Si–N 2.50"]}, {"between": ["intermediate 2", "an adduct"], "is_a_saddle": true, "energy_kJ_per_mol": 27.3, "changing_bonds_ang": ["O–H 1.22", "O–H 1.15", "O–H 1.19", "O–H 1.28"]}]}, "starts_in_the_search": 10444, "series": ["Si–NHSiH₃, with NH₂ or OH on the centre, in which what changes is the number of OH groups on the centre", "Si(NH₂)(OH)₂–NHSiH₃ with each etchant"], "structures_ang": {"the separate cluster": ["N 1.125 -1.254 0.279", "Si 0.935 0.319 -0.343", "O 1.594 0.679 -1.817", "O 1.819 1.352 0.594", "N -0.753 0.600 -0.397", "Si -1.995 -0.100 0.591", "H 2.022 -1.561 0.650", "H 0.606 -2.039 -0.111", "H 1.221 0.232 -2.591", "H 1.634 1.355 1.545", "H -1.071 1.319 -1.048", "H -1.664 -0.005 2.036", "H -2.218 -1.538 0.284", "H -3.253 0.641 0.328"], "the reactants' complex": ["N 1.116 -1.174 0.471", "Si 1.369 0.640 0.515", "O -0.126 1.227 0.684", "O 2.159 0.985 -0.853", "N 2.314 1.066 1.855", "Si 1.799 1.438 3.475", "O -0.620 -1.578 -1.611", "P -2.015 -1.063 -1.260", "O -2.656 -0.215 -2.343", "O -2.887 -2.440 -1.117", "O -2.053 -0.383 0.119", "O -1.255 1.825 -3.361", "O -1.094 -1.697 2.296", "O 0.924 0.149 -3.014", "H 0.576 -1.504 1.295", "H 1.992 -1.707 0.426", "H -0.924 0.643 0.441", "H 1.734 0.704 -1.725", "H 3.321 1.122 1.692", "H 1.452 2.872 3.651", "H 2.906 1.107 4.403", "H 0.599 0.629 3.801", "H -1.822 1.087 -2.997", "H 0.520 -1.438 -0.366", "H -3.818 -2.273 -0.900", "H 0.257 0.837 -3.248", "H -1.028 -1.022 2.988", "H -1.544 -1.240 1.537", "H -1.559 1.954 -4.271", "H 0.366 -0.552 -2.582"], "saddle 1": ["N -0.902 0.457 1.682", "Si 0.844 -0.115 1.848", "O 0.921 -1.729 1.658", "O 1.024 0.075 3.496", "N 2.027 0.973 1.294", "Si 2.707 1.240 -0.281", "O 0.750 -2.535 -0.834", "P 0.167 -1.263 -1.432", "O -1.308 -1.364 -1.794", "O 0.889 -0.975 -2.863", "O 0.477 -0.062 -0.523", "O -2.935 0.734 -2.202", "O -1.018 2.176 -0.743", "O -2.635 -1.517 0.578", "H -1.272 0.803 2.573", "H -1.014 1.213 0.982", "H 0.886 -2.114 0.731", "H 0.598 -0.580 4.067", "H 2.557 1.404 2.052", "H 3.953 2.010 0.018", "H 1.922 2.103 -1.192", "H 3.155 0.021 -0.997", "H -2.320 -0.045 -2.113", "H -1.536 -0.310 1.355", "H 1.853 -0.878 -2.782", "H -2.204 -1.530 -0.316", "H -1.792 1.833 -1.243", "H -0.376 1.427 -0.813", "H -2.930 0.952 -3.146", "H -2.487 -2.404 0.939"], "intermediate 1": ["N -2.107 -0.629 -2.213", "Si -0.461 -0.352 -1.107", "O -1.146 -1.477 -0.058", "O 0.372 -0.951 -2.419", "N -0.862 1.327 -0.973", "Si 0.025 2.528 -0.105", "O 0.980 -0.079 -0.105", "P 1.825 -0.913 0.928", "O 3.213 -1.144 0.383", "O 1.031 -2.137 1.334", "O 2.001 0.057 2.192", "O -0.242 0.365 3.596", "O -2.401 -0.094 1.976", "O 3.145 -1.061 -2.298", "H -2.179 -1.608 -2.503", "H -2.115 -0.068 -3.069", "H 1.155 0.175 2.718", "H 1.355 -0.960 -2.346", "H -1.679 1.681 -1.466", "H 1.417 2.731 -0.585", "H -0.701 3.811 -0.325", "H 0.078 2.306 1.360", "H -2.969 -0.412 -1.703", "H -0.459 -1.859 0.551", "H -1.032 0.200 3.020", "H -0.295 -0.307 4.293", "H -2.692 0.751 1.601", "H -2.024 -0.591 1.210", "H 3.523 -0.215 -2.580", "H 3.245 -1.072 -1.307"], "saddle 2": ["N 1.980 1.294 -0.040", "Si 0.812 0.044 0.950", "O -0.527 0.957 0.587", "O 1.820 0.368 2.243", "N -0.282 -1.167 1.881", "Si -1.763 -0.628 2.661", "O 1.545 -3.298 -1.397", "P 0.553 -2.235 -1.023", "O -0.100 -1.517 -2.200", "O -0.545 -2.755 -0.031", "O 1.327 -1.117 -0.153", "O 0.808 0.927 -2.788", "O -0.529 2.839 -1.389", "O -2.372 -0.211 -1.378", "H 1.755 1.299 -1.045", "H 2.959 1.007 0.041", "H -1.453 2.945 -1.662", "H 1.596 -0.061 3.081", "H 0.483 -0.004 -2.623", "H -2.150 -1.671 3.647", "H -1.594 0.652 3.390", "H -2.849 -0.495 1.666", "H 1.930 2.259 0.298", "H -0.485 1.711 -0.051", "H -0.537 -2.057 0.919", "H 1.069 0.961 -3.720", "H -0.138 2.205 -2.040", "H 0.268 -1.744 2.525", "H -1.968 0.213 -0.599", "H -1.611 -0.720 -1.751"], "intermediate 2": ["N 2.661 0.935 -0.393", "Si 1.266 0.046 0.641", "O 0.352 1.417 0.623", "O 2.301 -0.211 1.914", "N -0.082 -0.931 1.712", "Si -1.016 0.006 2.920", "O 0.561 -2.816 -2.273", "P -0.063 -1.659 -1.531", "O -0.477 -0.488 -2.434", "O -1.193 -2.061 -0.575", "O 1.129 -1.067 -0.578", "O 1.355 1.384 -2.958", "O -3.417 -0.693 -0.069", "O -1.770 1.372 -0.986", "H 3.480 0.345 -0.573", "H 3.003 1.799 0.041", "H -2.614 -1.241 -0.306", "H 3.207 0.119 1.848", "H 0.663 0.681 -2.800", "H -1.664 -0.960 3.838", "H -0.085 0.866 3.677", "H -2.039 0.795 2.212", "H 2.271 1.193 -1.321", "H -0.489 1.432 0.081", "H -0.708 -1.386 1.007", "H 0.863 2.218 -2.965", "H -4.089 -0.930 -0.724", "H 0.401 -1.715 2.166", "H -1.329 0.732 -1.611", "H -2.475 0.816 -0.585"], "saddle 3": ["N 2.745 1.180 -0.494", "Si 1.439 0.309 0.505", "O 0.328 1.481 0.551", "O 2.395 0.124 1.815", "N -0.236 -1.027 1.920", "Si -1.295 -0.107 2.957", "O 0.940 -2.680 -2.274", "P 0.158 -1.620 -1.539", "O -0.291 -0.448 -2.422", "O -0.975 -2.154 -0.669", "O 1.246 -0.963 -0.483", "O 1.500 1.422 -3.033", "O -3.272 -0.927 -0.154", "O -1.771 1.267 -1.002", "H 3.601 0.625 -0.603", "H 3.027 2.079 -0.088", "H -3.916 -1.188 -0.829", "H 2.028 -0.311 2.597", "H 0.811 0.719 -2.857", "H -2.215 -0.958 3.761", "H -0.458 0.672 3.902", "H -2.111 0.805 2.129", "H 2.378 1.371 -1.456", "H -0.527 1.412 0.020", "H -0.679 -1.472 1.101", "H 1.002 2.248 -3.118", "H -2.433 -1.420 -0.387", "H 0.290 -1.761 2.402", "H -1.273 0.675 -1.633", "H -2.435 0.649 -0.620"], "the products' complex": ["N 2.732 0.040 -0.776", "Si 1.373 0.326 0.238", "O 0.967 1.905 0.139", "O 1.623 -0.060 1.795", "N -0.696 -0.584 3.115", "Si -1.855 0.695 2.858", "O -0.221 -1.398 -2.678", "P -1.002 -0.867 -1.388", "O -1.661 0.454 -1.679", "O -1.873 -1.986 -0.902", "O 0.157 -0.649 -0.305", "O -1.453 -3.070 1.547", "O 1.608 0.415 -3.380", "O -0.038 2.445 -2.336", "H 3.088 -0.916 -0.812", "H 3.522 0.678 -0.666", "H 1.106 1.244 -3.236", "H 0.791 -0.242 2.343", "H -1.579 -2.680 0.644", "H -3.169 0.465 3.518", "H -1.282 1.954 3.394", "H -2.074 0.816 1.400", "H 2.119 0.309 -2.536", "H 0.654 2.241 -0.738", "H -0.947 -1.478 2.665", "H -0.640 -3.592 1.477", "H 0.447 -0.737 -3.037", "H -0.465 -0.772 4.093", "H -0.758 1.774 -2.169", "H -0.475 3.272 -2.587"], "saddle 4": ["N -2.614 0.993 -1.183", "Si -0.842 0.649 -0.654", "O -1.019 -0.110 0.726", "O -0.378 2.232 -0.581", "N -0.298 -0.225 -2.023", "Si 1.264 -0.673 -2.634", "O 1.764 0.741 -0.338", "P 2.847 0.450 0.673", "O 4.258 0.798 0.312", "O 2.818 -1.108 1.049", "O 2.513 1.218 2.042", "O 0.030 0.919 2.886", "O -3.411 -0.954 1.572", "O 0.441 -2.244 1.099", "H -3.152 0.131 -1.336", "H -2.678 1.541 -2.049", "H 1.563 1.120 2.360", "H 0.586 2.250 -0.419", "H -1.051 -0.620 -2.588", "H 2.039 -1.611 -1.791", "H 0.939 -1.421 -3.886", "H 2.119 0.465 -3.045", "H -3.121 1.520 -0.462", "H 1.906 -1.536 1.052", "H -0.396 1.771 3.062", "H -0.424 0.556 2.061", "H -3.362 -1.920 1.585", "H -2.513 -0.658 1.255", "H -0.159 -1.452 0.925", "H 0.332 -2.822 0.329"], "intermediate 3": ["N -2.365 0.976 -1.104", "Si -0.438 0.642 -0.625", "O -0.864 -0.192 0.695", "O -0.351 2.321 -0.494", "N -0.212 -0.142 -2.159", "Si 1.257 -0.795 -2.783", "O 1.397 0.501 -0.399", "P 2.555 0.481 0.611", "O 3.858 0.938 0.062", "O 2.686 -0.997 1.163", "O 2.172 1.403 1.844", "O -0.090 0.760 2.957", "O -3.290 -0.952 1.378", "O 0.476 -2.319 1.179", "H -2.885 0.107 -1.254", "H -2.486 1.550 -1.943", "H 1.304 1.175 2.324", "H 0.541 2.647 -0.312", "H -1.026 -0.290 -2.752", "H 1.871 -1.853 -1.939", "H 0.899 -1.436 -4.081", "H 2.308 0.212 -3.080", "H -2.837 1.467 -0.341", "H 1.828 -1.555 1.167", "H -0.615 1.544 3.174", "H -0.477 0.399 2.084", "H -3.158 -1.517 2.153", "H -2.365 -0.661 1.111", "H -0.111 -1.508 0.952", "H 0.419 -2.907 0.412"], "saddle 5": ["N -2.265 1.059 -1.036", "Si -0.348 0.570 -0.663", "O -0.820 -0.296 0.643", "O -0.152 2.228 -0.436", "N -0.246 -0.150 -2.238", "Si 1.164 -0.845 -2.950", "O 1.436 0.265 -0.491", "P 2.610 0.149 0.516", "O 3.927 0.477 -0.101", "O 2.570 -1.269 1.147", "O 2.340 1.209 1.682", "O 0.035 0.762 2.908", "O 0.403 -2.337 1.128", "O -3.275 -0.867 1.499", "H -2.851 0.238 -1.210", "H -2.375 1.687 -1.837", "H 1.491 1.064 2.202", "H 0.760 2.488 -0.248", "H -1.085 -0.202 -2.811", "H 1.734 -1.993 -2.200", "H 0.731 -1.371 -4.278", "H 2.264 0.119 -3.212", "H -2.671 1.538 -0.228", "H 1.538 -1.822 1.166", "H -0.442 1.582 3.104", "H -0.396 0.390 2.081", "H 0.169 -2.618 2.025", "H -0.209 -1.404 0.901", "H -3.668 -0.028 1.779", "H -2.368 -0.622 1.159"]}, "run_times": ["search by a learned potential (OrbMol-v2) plus a model of solvation (30 atoms): 1,235 s on 32 vCPUs (AMD EPYC).", "convergence of saddles, with the descents to their ends, by B3LYP-D4 in C-PCM water, in PySCF, 7 runs (30 atoms): 832 to 1,592 s each on 16 vCPUs (AMD EPYC, Intel Xeon).", "relaxation of the lowest candidates by B3LYP-D4 in C-PCM water, in PySCF, 5 runs (30 atoms): 450 to 645 s each on 16 vCPUs (AMD EPYC, Intel Xeon).", "vibrations by B3LYP-D4 in C-PCM water, in PySCF, 10 runs (30 atoms): 691 to 1,580 s each on 32 vCPUs (AMD EPYC).", "def2-TZVPD single points in PySCF, in four functionals in SMD water, and in ωB97M-V also in C-PCM and a vacuum, 12 runs (30 atoms): 641 to 1,476 s each on 8 vCPUs (AMD EPYC, Intel Xeon).", "search by a learned potential (OrbMol-v2) plus a model of solvation, 3 runs (14 to 16 atoms): 58 to 438 s each on 16 vCPUs (AMD EPYC).", "relaxation of the lowest candidates by B3LYP-D4 in C-PCM water, in PySCF, 4 runs (7 to 16 atoms): 19 to 199 s each on 4 vCPUs (AMD EPYC).", "vibrations by B3LYP-D4 in C-PCM water, in PySCF, 3 runs (14 to 16 atoms): 113 to 207 s each on 16 vCPUs (AMD EPYC).", "search by a learned potential (OrbMol-v2) plus a model of solvation, 2 runs (7 to 8 atoms): 22 to 161 s each on 4 vCPUs (AMD EPYC).", "vibrations by B3LYP-D4 in C-PCM water, in PySCF, 2 runs (7 to 8 atoms): 32 to 79 s each on 4 vCPUs (AMD EPYC).", "relaxation of the lowest candidates by B3LYP-D4 in C-PCM water, in PySCF (15 atoms): 156 s on 8 vCPUs (AMD EPYC).", "def2-TZVPD single points in PySCF, in four functionals in SMD water, and in ωB97M-V also in C-PCM and a vacuum, 5 runs (7 to 16 atoms): 45 to 317 s each on 4 vCPUs (AMD EPYC)."]}